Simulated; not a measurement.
{"formula": "Cu2Sn", "space_group": "P4/nmm", "property": "plasma frequency and Fermi velocity", "method": {"name": "r²SCAN", "program": "The DFT code and BoltzTraP2 26.3.1", "known_error": "In our tests on 28 metals, its plasma frequencies missed the measured ones by 13% in the median and were mostly too high, most of all in the magnets Fe and FeSn, at 1.7 and 2.6 times the measured."}, "notes": ["BoltzTraP2 interpolated the bands from 220 irreducible k-points. The sums over the Fermi surface are at 300 K, without spin–orbit coupling. The plasma frequency is Drude's, unscreened. All electrons are taken to have one mean free path λ, which isn't calculated. Correlations that make electrons heavier are left out.", "The remaining notes are on the crystal's structure and ground state.", "r²SCAN puts grey tin, the reference for Sn, about 0.1 eV per atom too far below white tin, the metal (against the real difference in Mehl et al., arXiv:2010.07168). So a metal's formation energy can be about 0.1 eV too high for each Sn atom, as our fit to measured intermetallics also finds, with a wide scatter. That changes its energy above the hull only where elemental Sn is a competing phase."], "structure": {"origin_choice": 2, "cell": {"a": 3.9, "c": 6.191}, "sites": [["Cu", "2a", 0.75, 0.25, 0], ["Cu", "2c", 0.25, 0.25, 0.2618], ["Sn", "2c", 0.25, 0.25, 0.6889]], "relaxed_in": "r²SCAN", "starting_structure": "a calculated one from the Alexandria database"}, "values": {"plasma_frequency_eV": 8.04, "rms_fermi_velocity_1e5_m_per_s": 11.0, "resistivity_times_mean_free_path_1e-16_ohm_m2": 8.69, "lowest_plasma_frequency_eV": 7.35, "highest_plasma_frequency_eV": 8.36, "resistivity_times_mean_free_path_along_best_axis_1e-16_ohm_m2": 8.04, "resistivity_times_mean_free_path_along_worst_axis_1e-16_ohm_m2": 10.4}, "ground_state": {"method": "r²SCAN", "program": "dft", "energy_above_hull_meV_per_atom": 39, "magnetic_order": "none"}, "notes_on_the_results": {"notes": ["The plasma frequency is 8.36 eV in the ab plane and 7.35 along c, with a root mean square of 8.04. On their own k-mesh, these sums have 0.32 states per eV and atom at the Fermi level.", "The resistivity times λ is 8.04 × 10⁻¹⁶ Ω m² in the ab plane and 10.4 along c, with a harmonic mean of 8.69."]}, "run_times": {"this_property": ["r²SCAN single point with band energies, 3 runs (6 atoms, 490 k-points): from 10 s (bands at 84 k-points) to 22 s (bands at 320 k-points) on 4 vCPUs (AMD EPYC), summing to 45 s.", "BoltzTraP2, band interpolation and Boltzmann transport, 2 runs (6 atoms, 5 bands): 8 s (220 irreducible k-points) and 9 s (84 irreducible k-points) on 4 vCPUs (AMD EPYC).", "Together these used 4.1 vCPU-minutes."]}}